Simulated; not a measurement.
{"material": "amorphous Al₀.₅B₀.₅O₁.₀₉N₀.₂₇ on GaN", "family": "amorphous insulators on GaN and silicon carbide", "design": {"channel": "GaN", "host": "B", "guest": "Al", "share": 0.5, "nitrogen": 0.2}, "what": "one cell of amorphous Al₀.₅B₀.₅O₁.₀₉N₀.₂₇", "formula": "Al28B28N16O60", "method": "Quenched from the melt with the learned potential PET-MAD, which also gave the vibrations, and relaxed with its cell in r²SCAN (our DFT code). The gap with vibrations is from one snapshot, so its difference from the gap at rest is noisy. A gap is at Γ. It passes over one filled level for every 20 anions, and up to as many empty ones that are spread over fewer than ten atoms. The optical permittivity is from r²SCAN in VASP.", "check_against_measurements": {"summary": "Barriers for holes were compared with 18 photoemission values from three groups, mostly of simple oxides on GaN. A change of insulator within one group's values was 0.63 eV off, against 1.03 eV for predicting no change, but among the metal oxides alone it was hardly better than predicting no change. Barriers for electrons failed the same check (1.6 eV off, no better than no change), and oxynitrides, the interface's own dipole and the other properties are unchecked.", "properties": {"barrier for holes": {"bar": "missed, with an error in a change of 0.63 eV, where 0.5 was allowed and predicting no change gives 1.03", "least_change_taken_as_resolved": "0.65 eV"}}, "failed": {"barrier for electrons": "an error in a change of 1.63 eV, against a bar of 0.50 and 1.60 for predicting no change"}}, "known_limit": "Against 12 measured cases on GaN and SiC, ten of this method's conduction edges were within about 0.8 eV, as often high as low. MgO's was about 3 eV too low, and that of an oxide of Al and Ti 1.5 eV too high. So a change in the barrier for electrons between insulators was no better than predicting none.", "caveats": ["By our own rule, a cell is partly crystallised if its cations' strongest Bragg peak is over half a perfect crystal's. Glassy ones have 0.15 to 0.4 of it, and some lie between.", "The hybrid's gaps of these glasses can miss those of real films by about 2 eV either way. Silica's is 9.9 eV against a measured 8.9 (Afanas'ev and Stesmans, 2000), and MgO's barriers on GaN are 2.3 eV for holes and 0.1 for electrons, against a measured 1.2 and 2.8 (Supardan and colleagues, 2019)."], "quench_ps": 14.7, "partly_crystallised": false, "density_g_cm3": 2.337, "optical_permittivity_zz": 2.55, "gap_ev": {"r2scan": 4.186, "hse06": 5.162, "dielectric_dependent_pbe0": 7.242, "dielectric_dependent_pbe0_with_vibrations": 6.708}, "cations": {"Al": {"anions_around": 4.179, "median_bond_angstrom": 1.807}, "B": {"anions_around": 3.036, "median_bond_angstrom": 1.406}}, "largest_force_left_ev_angstrom": 0.057, "structure_from_learned_potential": {"lattice_angstrom": [[11.625, 0.0, 0.0], [0.0, 11.625, 0.0], [0.0, 0.0, 11.625]], "sites_fractional": [["O", 0.0829, 0.69, 0.983], ["O", 0.6331, 0.7372, 0.9514], ["O", 0.7795, 0.3535, 0.8709], ["Al", 0.1694, 0.1469, 0.5103], ["Al", 0.7823, 0.224, 0.7902], ["B", 0.8209, 0.462, 0.8549], ["O", 0.4651, 0.2706, 0.6332], ["N", 0.0311, 0.5851, 0.6537], ["Al", 0.6761, 0.8716, 0.2489], ["O", 0.3204, 0.6305, 0.9413], ["Al", 0.8355, 0.5677, 0.0725], ["B", 0.4626, 0.1659, 0.31], ["O", 0.2754, 0.2197, 0.5861], ["Al", 0.2105, 0.482, 0.3322], ["B", 0.8651, 0.2633, 0.1605], ["O", 0.5988, 0.9714, 0.9033], ["B", 0.3824, 0.9893, 0.7024], ["B", 0.9354, 0.5886, 0.7299], ["O", 0.7302, 0.8503, 0.7613], ["Al", 0.6214, 0.9524, 0.732], ["Al", 0.0917, 0.2067, 0.2474], ["Al", 0.3423, 0.1348, 0.1136], ["O", 0.7605, 0.2767, 0.6436], ["B", 0.4497, 0.3805, 0.3116], ["O", 0.0539, 0.0636, 0.2173], ["O", 0.9971, 0.949, 0.0469], ["Al", 0.2062, 0.7109, 0.8925], ["O", 0.2278, 0.2348, 0.1675], ["O", 0.6553, 0.0025, 0.5845], ["O", 0.8336, 0.9028, 0.5733], ["O", 0.5091, 0.1465, 0.4107], ["O", 0.3977, 0.7974, 0.2472], ["O", 0.215, 0.0402, 0.4259], ["O", 0.8428, 0.1105, 0.9356], ["N", 0.5537, 0.4432, 0.3273], ["B", 0.0547, 0.332, 0.4523], ["O", 0.2296, 0.2437, 0.912], ["B", 0.634, 0.0815, 0.9026], ["B", 0.0228, 0.1131, 0.7176], ["B", 0.7173, 0.3654, 0.5779], ["O", 0.9022, 0.4827, 0.7729], ["O", 0.4771, 0.917, 0.7163], ["Al", 0.9944, 0.4969, 0.5268], ["B", 0.1294, 0.6565, 0.6515], ["N", 0.831, 0.1441, 0.1428], ["O", 0.7895, 0.5591, 0.9216], ["O", 0.1041, 0.2352, 0.3978], ["N", 0.9575, 0.3388, 0.5207], ["O", 0.1171, 0.4337, 0.4431], ["Al", 0.9579, 0.0133, 0.9046], ["O", 0.4178, 0.0732, 0.2349], ["B", 0.1988, 0.6953, 0.4442], ["O", 0.7139, 0.4756, 0.6213], ["N", 0.9784, 0.3002, 0.1916], ["Al", 0.8901, 0.2069, 0.5728], ["B", 0.8543, 0.7651, 0.1973], ["O", 0.5258, 0.51, 0.9196], ["O", 0.871, 0.6869, 0.7514], ["B", 0.3828, 0.1871, 0.6065], ["O", 0.1978, 0.6623, 0.5565], ["O", 0.8235, 0.0945, 0.5011], ["Al", 0.5487, 0.863, 0.998], ["O", 0.4135, 0.368, 0.8192], ["N", 0.0808, 0.0555, 0.8116], ["Al", 0.4676, 0.9326, 0.2887], ["N", 0.6534, 0.1533, 0.005], ["O", 0.7877, 0.3507, 0.1331], ["O", 0.0301, 0.8651, 0.6698], ["Al", 0.5836, 0.605, 0.0151], ["Al", 0.1143, 0.5846, 0.1062], ["O", 0.3165, 0.396, 0.066], ["O", 0.9101, 0.1581, 0.73], ["Al", 0.7241, 0.7086, 0.82], ["B", 0.2996, 0.9233, 0.967], ["O", 0.2536, 0.6496, 0.1294], ["B", 0.4814, 0.7254, 0.1996], ["N", 0.974, 0.5129, 0.1146], ["B", 0.022, 0.4128, 0.1654], ["O", 0.6649, 0.1184, 0.7946], ["B", 0.4899, 0.4684, 0.8239], ["O", 0.1738, 0.716, 0.7481], ["Al", 0.9099, 0.0122, 0.1789], ["Al", 0.6269, 0.5682, 0.2616], ["Al", 0.9736, 0.7978, 0.9893], ["N", 0.6829, 0.5283, 0.1155], ["O", 0.4223, 0.927, 0.4366], ["O", 0.6082, 0.949, 0.3541], ["O", 0.5913, 0.72, 0.2545], ["B", 0.6591, 0.4355, 0.3938], ["O", 0.4476, 0.207, 0.0198], ["N", 0.8291, 0.8834, 0.2179], ["O", 0.1568, 0.8429, 0.1812], ["Al", 0.535, 0.0186, 0.4889], ["B", 0.8361, 0.5937, 0.3651], ["O", 0.0538, 0.1295, 0.6061], ["Al", 0.3509, 0.3132, 0.9467], ["B", 0.4644, 0.3603, 0.7006], ["O", 0.6838, 0.3456, 0.4689], ["N", 0.1918, 0.6312, 0.3422], ["O", 0.3443, 0.4215, 0.3342], ["B", 0.2354, 0.3566, 0.1377], ["O", 0.921, 0.8704, 0.8681], ["B", 0.6851, 0.4013, 0.1104], ["N", 0.4609, 0.6554, 0.1028], ["O", 0.2247, 0.8095, 0.417], ["N", 0.5209, 0.4682, 0.705], ["O", 0.217, 0.866, 0.8934], ["O", 0.2754, 0.928, 0.6456], ["O", 0.8388, 0.6763, 0.2697], ["N", 0.7326, 0.5321, 0.3688], ["O", 0.9292, 0.5874, 0.4301], ["Al", 0.8863, 0.8395, 0.7011], ["Al", 0.1568, 0.8891, 0.7363], ["Al", 0.221, 0.1038, 0.8736], ["O", 0.5877, 0.3402, 0.0818], ["B", 0.3463, 0.6424, 0.0552], ["N", 0.1498, 0.4336, 0.1857], ["O", 0.6391, 0.6307, 0.7288], ["O", 0.3998, 0.8732, 0.9848], ["O", 0.874, 0.726, 0.0808], ["O", 0.3388, 0.0527, 0.7977], ["N", 0.253, 0.0276, 0.0278], ["O", 0.4241, 0.0754, 0.6048], ["O", 0.4486, 0.269, 0.2588], ["Al", 0.2822, 0.9271, 0.4899], ["Al", 0.2435, 0.7539, 0.2607], ["O", 0.5716, 0.9039, 0.1423], ["B", 0.5669, 0.233, 0.0414], ["Al", 0.1348, 0.9719, 0.1232], ["B", 0.6271, 0.5294, 0.6787], ["B", 0.7755, 0.1385, 0.0325], ["B", 0.7768, 0.9982, 0.548]]}, "structure_after_r2scan": {"lattice_angstrom": [[11.327, 0.097, -0.137], [0.097, 11.794, 0.062], [-0.137, 0.062, 11.929]], "sites_fractional": [["O", 0.0797, 0.6869, 0.9852], ["O", 0.6323, 0.7365, 0.935], ["O", 0.7742, 0.3738, 0.8689], ["Al", 0.1472, 0.1368, 0.5147], ["Al", 0.773, 0.2594, 0.7771], ["B", 0.8243, 0.4744, 0.8475], ["O", 0.4405, 0.2719, 0.6425], ["N", 0.0438, 0.5793, 0.6535], ["Al", 0.6784, 0.8818, 0.2295], ["O", 0.3106, 0.6324, 0.9535], ["Al", 0.8362, 0.568, 0.066], ["B", 0.4684, 0.1592, 0.3121], ["O", 0.2499, 0.2124, 0.593], ["Al", 0.2294, 0.4736, 0.333], ["B", 0.8649, 0.2636, 0.1542], ["O", 0.6165, 0.9831, 0.8746], ["B", 0.3691, 0.9819, 0.71], ["B", 0.9427, 0.5886, 0.722], ["O", 0.7183, 0.8179, 0.7405], ["Al", 0.6168, 0.929, 0.7289], ["Al", 0.0952, 0.2025, 0.2463], ["Al", 0.3438, 0.1253, 0.1152], ["O", 0.7571, 0.3064, 0.634], ["B", 0.4715, 0.3698, 0.2982], ["O", 0.0631, 0.0621, 0.2085], ["O", 0.002, 0.9393, 0.0451], ["Al", 0.1997, 0.7138, 0.8934], ["O", 0.2335, 0.232, 0.1685], ["O", 0.6448, 0.0006, 0.5957], ["O", 0.828, 0.9894, 0.6896], ["O", 0.4981, 0.1423, 0.4188], ["O", 0.4055, 0.8035, 0.2495], ["O", 0.1957, 0.0281, 0.439], ["O", 0.8339, 0.084, 0.9461], ["N", 0.5699, 0.4432, 0.3059], ["B", 0.0648, 0.3292, 0.4493], ["O", 0.2166, 0.2359, 0.9075], ["B", 0.6413, 0.0981, 0.8885], ["B", 0.0064, 0.1192, 0.7235], ["B", 0.7093, 0.3786, 0.5522], ["O", 0.8968, 0.4861, 0.7588], ["O", 0.4669, 0.9087, 0.7151], ["Al", 0.014, 0.4927, 0.5277], ["B", 0.139, 0.6553, 0.6544], ["N", 0.8333, 0.1462, 0.1388], ["O", 0.8054, 0.5713, 0.9148], ["O", 0.1022, 0.2287, 0.3952], ["N", 0.9734, 0.3402, 0.5231], ["O", 0.1327, 0.4263, 0.4388], ["Al", 0.95, 0.0009, 0.9054], ["O", 0.413, 0.0689, 0.2441], ["B", 0.2223, 0.6863, 0.4547], ["O", 0.6643, 0.4823, 0.5775], ["N", 0.9802, 0.2994, 0.1915], ["Al", 0.8913, 0.2248, 0.5816], ["B", 0.8643, 0.7689, 0.2032], ["O", 0.5106, 0.5187, 0.9195], ["O", 0.8819, 0.6856, 0.7483], ["B", 0.3613, 0.1872, 0.6177], ["O", 0.2146, 0.6609, 0.5668], ["O", 0.8045, 0.1142, 0.5291], ["Al", 0.5639, 0.8735, 0.9736], ["O", 0.4105, 0.3598, 0.8311], ["N", 0.0667, 0.0473, 0.8089], ["Al", 0.4581, 0.9315, 0.3144], ["N", 0.6487, 0.1508, 0.0015], ["O", 0.7864, 0.3515, 0.1225], ["O", 0.0169, 0.8573, 0.6625], ["Al", 0.5743, 0.6151, 0.0063], ["Al", 0.1178, 0.5758, 0.1011], ["O", 0.3072, 0.3915, 0.0594], ["O", 0.9138, 0.198, 0.7416], ["Al", 0.7304, 0.6893, 0.8169], ["B", 0.3033, 0.9227, 0.9589], ["O", 0.2516, 0.6464, 0.1403], ["B", 0.4894, 0.7349, 0.1943], ["N", 0.9755, 0.5087, 0.1126], ["B", 0.024, 0.4104, 0.168], ["O", 0.6597, 0.1625, 0.7964], ["B", 0.4846, 0.4629, 0.8317], ["O", 0.1721, 0.7177, 0.7506], ["Al", 0.9145, 0.013, 0.1723], ["Al", 0.634, 0.5713, 0.2425], ["Al", 0.9678, 0.7924, 0.9981], ["N", 0.6802, 0.529, 0.0975], ["O", 0.4192, 0.9276, 0.4564], ["O", 0.6065, 0.943, 0.338], ["O", 0.6049, 0.7249, 0.2396], ["B", 0.6824, 0.4373, 0.3672], ["O", 0.4401, 0.2022, 0.0231], ["N", 0.8389, 0.8868, 0.2145], ["O", 0.1633, 0.8405, 0.1938], ["Al", 0.5152, 0.0309, 0.5137], ["B", 0.8558, 0.596, 0.3577], ["O", 0.0319, 0.1241, 0.6109], ["Al", 0.3386, 0.3043, 0.9485], ["B", 0.4525, 0.3538, 0.7139], ["O", 0.714, 0.35, 0.443], ["N", 0.2333, 0.6205, 0.3588], ["O", 0.3591, 0.3974, 0.3214], ["B", 0.2377, 0.3533, 0.1405], ["O", 0.9136, 0.8589, 0.8745], ["B", 0.6814, 0.4024, 0.0953], ["N", 0.4598, 0.6653, 0.1029], ["O", 0.2297, 0.8011, 0.4237], ["N", 0.5139, 0.4564, 0.7165], ["O", 0.2104, 0.8657, 0.8938], ["O", 0.2627, 0.9269, 0.6511], ["O", 0.8694, 0.691, 0.2843], ["N", 0.7527, 0.5334, 0.3393], ["O", 0.9413, 0.5816, 0.4352], ["Al", 0.8793, 0.8437, 0.721], ["Al", 0.1411, 0.8896, 0.7375], ["Al", 0.2093, 0.0971, 0.8761], ["O", 0.5823, 0.3412, 0.0657], ["B", 0.3412, 0.647, 0.0633], ["N", 0.1553, 0.4317, 0.1919], ["O", 0.6507, 0.6019, 0.7339], ["O", 0.4099, 0.8765, 0.9642], ["O", 0.8702, 0.7226, 0.0886], ["O", 0.3284, 0.0421, 0.8039], ["N", 0.2553, 0.0204, 0.0272], ["O", 0.4106, 0.0785, 0.6181], ["O", 0.483, 0.2567, 0.255], ["Al", 0.2709, 0.9185, 0.5006], ["Al", 0.2506, 0.7459, 0.2701], ["O", 0.599, 0.9076, 0.1076], ["B", 0.5631, 0.2317, 0.0366], ["Al", 0.1407, 0.962, 0.1231], ["B", 0.6124, 0.5175, 0.6733], ["B", 0.771, 0.1304, 0.0334], ["B", 0.767, 0.036, 0.6005]]}, "run_times": ["r²SCAN and HSE06 on the channel's crystal in our DFT code (4 atoms): 11 s on 16 vCPUs (Intel Xeon).", "melt, quench and vibrations of the glass with PET-MAD, 6 runs (132 atoms): 3,272 to 4,086 s each on 4 vCPUs (AMD EPYC).", "r²SCAN relaxation of the glass in our DFT code, 6 runs (132 atoms): 160 to 416 s each on 16 vCPUs (AMD EPYC, Intel Xeon).", "levels of the glass in our DFT code, once with HSE06 and twice with dielectric-dependent PBE0, 6 runs (132 atoms): 178 to 920 s each on 16 vCPUs (AMD EPYC, Intel Xeon).", "melt and quench of the insulator on the channel with PET-MAD, 10 runs (318 atoms): 920 to 4,682 s each on 16 vCPUs (AMD EPYC, Intel Xeon).", "r²SCAN relaxation of the stack in our DFT code, 10 runs (408 atoms): 345 to 1,339 s each on 16 vCPUs (AMD EPYC, Intel Xeon)."]}